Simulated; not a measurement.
{"material": "amorphous Si₆₇Ba₃₃ oxide", "nominal_atomic_percent": {"Ba": 12.36, "O": 62.55, "Si": 25.09}, "how_its_cells_were_made": "The learned potential PET-MAD-S 1.6 cooled 6 melts of about 100 atoms (starting temperature 4000 to 4300 K) at 88 to 95 K/ps, with its pressure corrected to DFT's, to 45% of their starting temperature, and then to 300 K in a few ps. VASP, in r²SCAN+rVV10 without spin, then relaxed each glass's atoms and volume at 0 K. Springs kept the hot anions from pairing. So fast a quench leaves more disorder than a real glass has, and the composition may really crystallise or unmix.", "cell": "Number 4 of 6. One cell's values scatter about the glass's.", "atoms_in_the_cell": {"Ba": 12, "O": 62, "Si": 25}, "structure": {"method": "A learned potential's quench, last relaxed in r²SCAN+rVV10 by our DFT code.", "cubic_cell_side_angstrom": 11.538, "positions_angstrom": {"Ba": [[4.41, 3.49, 9.94], [7.84, 1.39, 10.13], [10.62, 11.26, 4.41], [10.85, 0.13, 0.33], [3.39, 11.51, 4.54], [5.47, 7.78, 10.05], [6.47, 5.64, 6.74], [3.06, 11.41, 8.78], [8.71, 8.95, 8.22], [9.51, 3.5, 2.55], [3.05, 7.74, 4.85], [6.57, 9.45, 4.04]], "O": [[1.52, 9.7, 5.9], [6.93, 3.64, 4.73], [9.05, 8.95, 4.11], [0.85, 6.53, 9.72], [3.66, 8.33, 0.53], [6.19, 7.12, 1.64], [11.5, 9.93, 2.05], [1.26, 1.28, 4.34], [3.81, 6.37, 2.41], [11.22, 5.1, 0.15], [9.89, 11.18, 9.51], [2.34, 1.58, 1.94], [4.28, 4.2, 7.31], [7.33, 9.69, 10.16], [4.8, 1.58, 0.9], [11.22, 1.69, 2.31], [10.57, 5.38, 7.05], [1.78, 7.97, 2.35], [0.03, 7.76, 0.4], [4.83, 2.43, 3.44], [9.79, 2.79, 0.07], [2.05, 7.89, 7.8], [7.62, 6.4, 9.05], [3.53, 6.23, 9.41], [0.71, 5.87, 4.98], [8.77, 1.72, 4.57], [3.37, 10.91, 0.87], [5.69, 0.0, 2.94], [2.22, 3.8, 5.58], [6.93, 2.45, 2.28], [6.49, 8.21, 7.15], [1.85, 5.35, 7.58], [10.93, 2.79, 7.6], [2.75, 1.45, 10.82], [8.68, 3.61, 6.51], [8.12, 11.29, 0.65], [11.0, 3.65, 5.15], [4.31, 0.82, 6.68], [0.37, 9.82, 8.37], [8.08, 6.0, 0.11], [1.14, 3.71, 3.19], [8.53, 6.65, 2.64], [4.55, 9.46, 8.48], [11.26, 7.87, 6.6], [10.24, 11.19, 6.89], [0.28, 3.25, 9.96], [0.53, 0.84, 8.72], [5.59, 6.81, 4.32], [6.88, 1.79, 6.61], [5.61, 1.27, 8.89], [4.62, 9.48, 5.78], [2.1, 2.82, 8.07], [9.66, 6.51, 4.96], [9.48, 4.65, 9.78], [6.44, 10.84, 7.17], [4.18, 9.27, 2.89], [5.87, 4.8, 2.61], [2.09, 6.14, 0.48], [5.81, 9.79, 0.72], [8.15, 8.61, 0.9], [10.95, 7.46, 2.95], [6.89, 4.07, 10.18]], "Si": [[7.79, 7.09, 1.26], [4.31, 9.66, 1.36], [7.97, 5.26, 10.12], [3.25, 1.01, 0.71], [2.73, 4.05, 7.11], [9.51, 7.52, 3.66], [5.61, 1.41, 2.31], [1.11, 2.02, 2.95], [0.6, 2.46, 8.61], [0.93, 8.9, 7.14], [10.54, 3.91, 10.77], [10.27, 3.85, 6.61], [2.86, 7.21, 1.41], [5.76, 0.83, 7.34], [2.15, 6.51, 8.7], [5.39, 6.33, 2.83], [0.63, 6.37, 11.31], [5.46, 9.47, 7.16], [0.94, 4.23, 4.71], [10.99, 6.44, 5.9], [10.93, 11.21, 8.3], [0.24, 8.39, 1.92], [7.86, 2.5, 5.57], [7.4, 9.95, 0.2], [6.11, 3.43, 3.36]]}}, "density": {"method": "The volume that VASP's r²SCAN+rVV10 gave after the learned potential's quench.", "known_error": "It was 4% from the measured density (root mean square) in 45 oxide glasses and dense films.", "g_per_cm3": 3.61}, "thermal_conductivity": {"method": "Calculated by the harmonic theory of Allen and Feldman, in r²SCAN+rVV10 without spin, by our plane-wave PAW DFT code. That relaxed the cell's atoms again at its volume, to 0.003 eV/Å, and found its force constants by perturbation theory, at 500 eV and Γ. They were interpolated to 4×4×4 wavevectors, with the long-ranged forces of the Born charges. A mode's diffusivity sums its couplings to the others by the heat flux, and we gave that sum's delta function a Gaussian's standard deviation of 1.3 meV, which is four spacings of the lower half of the modes. The modes have Bose–Einstein statistics, and the structure is frozen at every temperature. Anharmonicity, the long free paths of sound waves, any electrons' heat and a film's interfaces are left out.", "known_error": "It usually reads low, and it failed its check on films. For about 55 bulk oxide glasses at room temperature, it gave a median 0.8 of the measured value, and 0.65 to 1.1 for eight in ten. About a quarter of those were measured as diffusivities, which we multiplied by our own heat capacities. For 19 oxide and nitride films the median was 0.8 too, but that range was 0.5 to 1.6, and it predicted the changes between one laboratory's films no better than assuming none. In–Zn and In–Ga–Zn oxides read 0.45 to 0.75, and no oxide of Hf or Zr could be checked. Other temperatures are nearly unchecked, and the cold values can be much lower still, as Si₃N₄'s was at 100 K.", "at_300_k_w_per_m_k": 0.568, "along_x_y_and_z_at_300_k_w_per_m_k": [0.567, 0.622, 0.516], "by_temperature_w_per_m_k": {"100 K": 0.323, "150 K": 0.416, "200 K": 0.482, "250 K": 0.531, "300 K": 0.568, "400 K": 0.621, "500 K": 0.654, "600 K": 0.677}}, "dielectric_response": {"method": "Perturbation theory in r²SCAN+rVV10 by our DFT code, on a shifted 2×2×2 mesh, with the ions' part from the harmonic modes at Γ. One soft mode can dominate that part in a cell.", "known_error": "These weren't themselves checked against measurements. In 356 oxide cells both constants were a median 2% above those of a method in VASP, whose static constant erred by about 25% against measured oxides. That one was 1.6 to 1.8 times too high for five of nine films with much La or Zr, and only 0.4 to 0.6 of the four highest measured constants, those of Nb₂O₅, SrTa₂O₆, LaLuO₃ and a bismuth borate.", "electronic_dielectric_constant": 2.61, "static_dielectric_constant": 8.43, "mean_born_charges_e": {"Ba": 2.6, "O": -1.77, "Si": 3.14}}, "run_times": ["r²SCAN+rVV10 relaxation, perturbation theory with a field and Allen–Feldman sums in our DFT code (99 atoms): 466 s on 16 vCPUs (AMD EPYC)."]}